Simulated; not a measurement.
{"formula": "Zr3N4", "space_group": "I-43d", "property": "surface energy and band edges", "of": {"face": "(1 0 0)", "terminations": ["half a plane of N, with Zr at 0.41 Å beneath it as cut", "half a plane of N, with 2 Zr at 0.44 Å beneath it as cut"]}, "method": {"name": "r²SCAN on a slab", "program": "dft"}, "notes": ["The cut leaves half of one plane on each side, and a face that ends in a whole plane can have very different values.", "The cut breaks 34.8 Zr–N (2.22 to 2.49 Å) bonds per nm², for the two new faces together.", "The slab's two sides differ, so its energy and stress are their means, and any pair of numbers is in the order of the terminations.", "The slab is bare and stoichiometric. A learned potential (PET-OMat) chose its cut.", "The remaining notes are on the crystal's structure and ground state.", "The measured crystal that matches it was made under high pressure, and may be only metastable at normal pressure.", "A real form can lie above another if it is made at high pressure or temperature. DFT can also misrank two forms, as r²SCAN puts rutile above anatase, and hcp Co above bcc."], "caution": "Some of these results are doubtful; see the notes after them.", "structure": {"cell": {"a": 6.776}, "sites": [["Zr", "12a", 0.375, 0, 0.25], ["N", "16c", 0.0647, 0.0647, 0.0647]], "relaxed_in": "r²SCAN", "starting_structure": "a measured one from the Crystallography Open Database", "slab": {"atoms": 84, "thickness_A": 20.3, "surface_cell": {"a": 6.78, "b": 6.78, "gamma": 90.0}}}, "values": {"mean_surface_energy_J_per_m2": null, "ionisation_energy_eV": null, "electron_affinity_eV": null}, "ground_state": {"method": "r²SCAN", "program": "dft", "energy_above_hull_meV_per_atom": 61, "magnetic_order": "none"}, "notes_on_the_results": {"notes": ["As cut, the slab has an electric field inside, from a polar cut or from charge that passes between its sides, and it wasn't relaxed. Another termination of this face needn't have one. Such a field tilts a slab's levels, and makes its energy depend on its thickness. So its figures are unreliable, and none is given as a value.", "The remaining notes are on the crystal's structure and ground state.", "The crystal lies 61 meV per atom above another structure of this formula, one from the Materials Project in space group Pnma.", "At its size, the gap in r²SCAN is typically 20 to 40% too narrow, by our tests, and can be under half the real one."], "on_the_method": {"known_error": "None applies, since it gives no value."}}, "run_times": {"this_property": ["The learned potential PET-OMat, first guess at the structure, which DFT may not use (14 atoms): 7 s on 4 vCPUs (AMD EPYC).", "The learned potential PET-OMat, screening and relaxations of candidate slabs, 3 runs (at most 128 atoms): from 1.7 min (1 face) to 2.8 min (8 faces) on 16 vCPUs (Intel Xeon), summing to 6.4 min.", "r²SCAN single point, 18 runs: from 12 s (14 atoms, 195 k-points) to 5.2 min (84 atoms, 60 k-points, cell with vacuum) on 16 vCPUs (AMD EPYC), summing to 26 min.", "r²SCAN single point, 5 runs: from 9 s (14 atoms, 72 k-points) to 1.7 min (14 atoms, 1,440 k-points) on 4 vCPUs (AMD EPYC), summing to 4.2 min.", "r²SCAN relaxation in a fixed cell, 6 runs (cell with vacuum): from 46 s (84 atoms, 6 k-points, 7 steps) to 3.6 min (140 atoms, 12 k-points, 6 steps) on 16 vCPUs, summing to 7.8 min.", "r²SCAN single point with band energies, 3 runs (cell with vacuum): from 72 s (84 atoms, 9 k-points, bands at 16 k-points) to 3.5 min (140 atoms, 15 k-points, bands at 14 k-points) on 16 vCPUs (AMD EPYC), summing to 6.8 min.", "r²SCAN single point with band energies, 2 runs (14 atoms, bands at 1 k-point): 6 s (4×4×4 k-mesh) and 7 s (5×5×5 k-mesh) on 4 vCPUs (AMD EPYC).", "HSE06 single point with band energies (14 atoms, 5×5×5 k-mesh, bands at 1 k-point): 34 s on 16 vCPUs (AMD EPYC).", "HSE06 single point, 3 runs (cell with vacuum): from 8.4 min (56 atoms, 4 k-points) to 97 min (84 atoms, 6 k-points) on 16 vCPUs (AMD EPYC), summing to 2.0 h.", "Together these used 45 vCPU-hours.", "These runs were for 6 cuts of its faces together."]}}